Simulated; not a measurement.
{"material": "amorphous Ti₆₀Pb₄₀ oxide", "nominal_atomic_percent": {"O": 61.54, "Pb": 15.38, "Ti": 23.08}, "how_its_cells_were_made": "The learned potential PET-MAD-S 1.6 cooled 6 melts of about 100 atoms (starting temperature 3100 to 3700 K) at 69 to 81 K/ps, with its pressure corrected to DFT's, to 45% of their starting temperature, and then to 300 K in a few ps. VASP, in r²SCAN+rVV10 without spin, then relaxed each glass's atoms and volume at 0 K. Springs kept the hot anions from pairing. So fast a quench leaves more disorder than a real glass has, and the composition may really crystallise or unmix.", "cell": "Number 3 of 6. One cell's values scatter about the glass's.", "atoms_in_the_cell": {"O": 61, "Pb": 15, "Ti": 23}, "structure": {"method": "A learned potential's quench, last relaxed in r²SCAN+rVV10 by our DFT code.", "cubic_cell_side_angstrom": 11.329, "positions_angstrom": {"O": [[0.67, 1.74, 9.27], [4.41, 2.62, 8.05], [5.94, 9.52, 7.47], [7.68, 9.46, 2.22], [10.64, 1.62, 7.17], [6.42, 5.65, 0.12], [7.92, 6.72, 9.16], [3.08, 5.8, 10.95], [1.19, 7.09, 7.78], [4.66, 8.02, 0.8], [5.72, 1.54, 6.06], [8.68, 8.32, 6.73], [1.87, 4.18, 8.68], [0.2, 7.64, 5.39], [3.9, 3.67, 5.42], [6.01, 4.48, 8.73], [10.86, 4.35, 3.37], [4.84, 2.37, 10.68], [2.8, 6.34, 5.24], [5.02, 5.66, 3.38], [10.87, 10.27, 6.99], [8.82, 7.55, 0.36], [3.99, 7.93, 6.82], [4.15, 11.25, 7.33], [8.86, 3.42, 5.35], [10.38, 3.93, 8.58], [0.37, 3.94, 6.11], [8.88, 10.88, 8.24], [7.52, 11.0, 5.93], [1.9, 8.18, 10.41], [0.56, 10.44, 9.44], [2.21, 9.12, 4.97], [1.7, 7.79, 2.75], [2.15, 9.37, 7.66], [6.99, 3.05, 1.71], [11.0, 1.61, 4.15], [3.92, 1.99, 2.18], [0.86, 0.92, 0.68], [6.51, 8.83, 4.56], [0.21, 5.89, 10.55], [4.09, 9.45, 9.77], [7.55, 3.02, 10.25], [2.43, 4.69, 2.81], [10.45, 8.24, 2.52], [7.47, 0.53, 0.17], [0.48, 10.44, 3.57], [5.82, 11.31, 3.44], [1.15, 3.45, 0.13], [6.56, 0.84, 8.79], [4.87, 6.99, 9.32], [9.81, 2.83, 0.62], [10.04, 10.87, 1.76], [3.33, 0.96, 4.72], [8.34, 0.83, 3.48], [3.24, 10.48, 2.26], [9.34, 10.04, 4.54], [7.22, 9.44, 10.03], [2.16, 1.95, 7.09], [10.38, 8.06, 9.07], [9.77, 0.99, 10.04], [9.49, 9.83, 10.89]], "Pb": [[3.82, 4.97, 7.62], [2.94, 1.11, 9.23], [1.36, 11.25, 5.69], [8.69, 2.75, 7.56], [3.77, 8.46, 3.41], [5.48, 10.22, 0.17], [6.54, 6.93, 2.0], [1.56, 2.55, 2.44], [4.83, 3.88, 1.14], [0.5, 5.93, 1.99], [10.36, 6.55, 7.08], [7.0, 2.52, 4.09], [9.48, 4.96, 10.5], [6.48, 7.59, 6.4], [1.14, 10.07, 1.09]], "Ti": [[4.08, 9.45, 7.93], [10.73, 0.22, 8.51], [3.54, 5.08, 4.18], [3.69, 7.58, 10.65], [4.11, 0.5, 3.12], [10.58, 3.34, 4.75], [0.89, 8.64, 8.98], [6.34, 5.97, 9.71], [2.15, 7.8, 6.31], [9.12, 9.99, 6.47], [8.03, 2.28, 0.5], [1.61, 4.87, 10.38], [11.23, 1.97, 10.99], [8.77, 8.23, 10.02], [10.04, 0.13, 3.48], [9.28, 9.17, 1.43], [0.57, 3.07, 7.7], [3.9, 2.01, 6.23], [0.47, 8.6, 3.87], [6.13, 0.06, 7.15], [8.27, 11.03, 10.06], [5.89, 2.62, 9.32], [7.31, 10.3, 3.97]]}}, "density": {"method": "The volume that VASP's r²SCAN+rVV10 gave after the learned potential's quench.", "known_error": "It was 4% from the measured density (root mean square) in 45 oxide glasses and dense films.", "g_per_cm3": 5.92}, "thermal_conductivity": {"method": "Calculated by the harmonic theory of Allen and Feldman, in r²SCAN+rVV10 without spin, by our plane-wave PAW DFT code. That relaxed the cell's atoms again at its volume, to 0.003 eV/Å, and found its force constants by perturbation theory, at 500 eV and Γ. They were interpolated to 4×4×4 wavevectors, with the long-ranged forces of the Born charges. A mode's diffusivity sums its couplings to the others by the heat flux, and we gave that sum's delta function a Gaussian's standard deviation of 0.97 meV, which is four spacings of the lower half of the modes. The modes have Bose–Einstein statistics, and the structure is frozen at every temperature. Anharmonicity, the long free paths of sound waves, any electrons' heat and a film's interfaces are left out.", "known_error": "It usually reads low, and it failed its check on films. For about 55 bulk oxide glasses at room temperature, it gave a median 0.8 of the measured value, and 0.65 to 1.1 for eight in ten. About a quarter of those were measured as diffusivities, which we multiplied by our own heat capacities. For 19 oxide and nitride films the median was 0.8 too, but that range was 0.5 to 1.6, and it predicted the changes between one laboratory's films no better than assuming none. In–Zn and In–Ga–Zn oxides read 0.45 to 0.75, and no oxide of Hf or Zr could be checked. Other temperatures are nearly unchecked, and the cold values can be much lower still, as Si₃N₄'s was at 100 K.", "at_300_k_w_per_m_k": 0.668, "along_x_y_and_z_at_300_k_w_per_m_k": [0.736, 0.626, 0.642], "by_temperature_w_per_m_k": {"100 K": 0.333, "150 K": 0.463, "200 K": 0.555, "250 K": 0.621, "300 K": 0.668, "400 K": 0.728, "500 K": 0.762, "600 K": 0.782}, "notes_on_the_results": {"cautions": ["It had an imaginary mode of 2.6 cm⁻¹ at Γ, and was pushed along that and relaxed again."]}}, "dielectric_response": {"method": "Perturbation theory in r²SCAN+rVV10 by our DFT code, on a shifted 2×2×2 mesh, with the ions' part from the harmonic modes at Γ. One soft mode can dominate that part in a cell.", "known_error": "These weren't themselves checked against measurements. In 356 oxide cells both constants were a median 2% above those of a method in VASP, whose static constant erred by about 25% against measured oxides. That one was 1.6 to 1.8 times too high for five of nine films with much La or Zr, and only 0.4 to 0.6 of the four highest measured constants, those of Nb₂O₅, SrTa₂O₆, LaLuO₃ and a bismuth borate.", "electronic_dielectric_constant": 5.02, "static_dielectric_constant": 24.3, "mean_born_charges_e": {"O": -2.59, "Pb": 3.28, "Ti": 4.74}}, "run_times": ["r²SCAN+rVV10 relaxation, perturbation theory with a field and Allen–Feldman sums in our DFT code (99 atoms): 1,399 s on 16 vCPUs (AMD EPYC)."]}